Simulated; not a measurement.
{"title": "Diffusion of Fe through V₂AlC, by Al vacancies", "series": ["Fe in conducting carbides, on a metal's site", "Guests in V₂AlC, on the Al site"], "method": "Plane-wave PAW DFT in our DFT code, in a neutral periodic cell of the ideal crystal, of fixed size, at 0 K, with no zero-point energy or spin–orbit coupling. The learned potential PET-OMat-S 1.0 proposed starting structures, and gives none of the values. r²SCAN relaxed them with quicker settings: a 2×2×2 k-mesh, a smearing of 0.2 eV, coarser grids, larger cores for a host's late metals, and plane waves that fade out around 390 eV. r²SCAN's energies are single points at those structures, on a 6×6×5 mesh (interpolated from a coarser one) with that cutoff at 510 eV and a search for lower electronic and magnetic states, and are extrapolated from a smearing of 0.1 eV to none. PBEsol, RPBE and optB86b-vdW gave single points on the coarse mesh, with spin only where r²SCAN has moments and with those structures stretched to each one's own lattice, and take r²SCAN's correction for the mesh.", "search": "The potential found 11 forms and tried 49 paths between them. r²SCAN then made 13 relaxations, screened the saddles that could matter by single points, and made 5 climbing-image elastic bands, from bent starts. No saddle's vibrations were calculated. The search allows one vacancy, within 5.7 Å of the guest, and at most one host atom on a wrong site, so it leaves out clusters of vacancies. This is diffusion through the perfect lattice, while in a real film grain boundaries are often much faster.", "definitions": "The migration barrier is the highest saddle of the lowest path found on which the guest can travel without end, over the defect's lowest form. The pair has to travel as a whole, so the vacancy must also get round the guest, or leave it and come back. A binding energy is positive where the two attract. The activation energies are the highest saddle over the lone guest on its site, with and without the cost of making the vacancy, and hold at low temperature while few guests are paired. But where a vacancy costs less than the binding energy, most guests on these sites are paired in equilibrium, so the one with equilibrium vacancies counts from the pair, and equals the migration barrier. Clusters aren't allowed for. A guest that prefers another sort of site has to pay that difference too. A removed host atom joins its own pure element (body-centred cubic V; face-centred cubic Al; diamond), so energies for different sites aren't for one equilibrium. A relaxation volume is by how much the defect would swell the crystal at a fixed shape (which the bulk modulus also assumes), and directions are on the conventional cell's three axes.", "known_errors": "Against measurements, the main method's activation energies with equilibrium vacancies, taken at a pure element's chemical potential or midway between the two and not at these records' narrower limits, were 51% off on average (2.25 eV, and at worst 101% too high, for Mo in MoSi₂) for 10 cases in TiC, ZrC, NbC, NiAl, MoSi₂, TiSi₂, CoSi₂ and TiN, and 9 were too high. That misses our mark for the values. The other functionals erred alike. The cell's size and the search's limits explain a part. The rest, which wasn't tested, is probably that real samples are off stoichiometry, and diffuse by clusters of defects or along boundaries. So diffusion in a real film may be many decades faster. The barrier wasn't checked apart from the other terms. In tests, a final mesh 1.6 times as dense moved 9 barriers by 0.01 eV on average (0.4% of their size, and 0.03 eV at most), and 21 vacancies' formation energies by 0.03 eV on average (1.4% of their size, and 0.13 eV at most). Cells of twice the size moved 14 barriers by 0.09 eV on average (3.0% of their size, and 0.39 eV at most), and 12 vacancies' formation energies by 0.07 eV on average (2.3% of their size, and 0.29 eV at most). VASP in our DFT code's place moved 7 barriers by 0.01 eV on average (0.3% of their size, and 0.02 eV at most), and 4 vacancies' formation energies by 0.01 eV on average (0.3% of their size, and 0.02 eV at most). The search can miss a lower path or form. Of 53 routes that a test searched again, twice as hard and with other potentials, 4 ended with a saddle or a resting form over 0.1 eV lower, and 2 with one that much higher, by up to 23% of the barrier. Binding energies are less sure in proportion. The denser mesh moved 7 of them by 0.03 eV on average (9% of their size, and 0.06 eV at most), and the larger cells moved 10 by 0.04 eV (10%, and 0.14 eV at most).", "host": {"name": "V₂AlC", "structure": "layered MAX phase", "space_group": "P6_3/mmc (194)", "r²SCAN lattice constants, Å": [2.886, 2.886, 13.119], "r²SCAN bulk modulus, GPa": 185, "supercell": "128 sites, at least 11.54 Å from their images", "formation energy, eV per atom": {"r²SCAN": -0.62, "PBEsol": -0.58, "RPBE": -0.56, "optB86b-vdW": -0.57}}, "values": {"migration barrier, eV": {"r²SCAN": 0.97, "PBEsol": 0.94, "RPBE": 0.87, "optB86b-vdW": 0.9}, "vacancy's formation energy, eV": {"against pure Al": {"r²SCAN": 2.98, "PBEsol": 2.94, "RPBE": 2.66, "optB86b-vdW": 2.86}}, "activation energy with equilibrium vacancies, eV": {"against pure Al": {"r²SCAN": 4.03, "PBEsol": 3.96, "RPBE": 3.6, "optB86b-vdW": 3.83}}, "binding energy of the lowest pair, eV": {"r²SCAN": -0.08, "PBEsol": -0.07, "RPBE": -0.07, "optB86b-vdW": -0.08}, "activation energy at a fixed concentration of vacancies, eV": {"r²SCAN": 1.05, "PBEsol": 1.02, "RPBE": 0.94, "optB86b-vdW": 0.97}, "r²SCAN binding energy of a pair 5.0 Å apart, eV": -0.08, "the path's highest hop that moves the guest": {"in which": "the guest moves 3.03 Å", "its top over the lowest pair, eV": {"r²SCAN": 0.97, "PBEsol": 0.94, "RPBE": 0.87, "optB86b-vdW": 0.9}}, "directions": "That barrier is for travel within the (0 0 1) plane or any equivalent. No way in all three dimensions was established. A vacancy that goes further than 5.7 Å from the guest wasn't tried, and might open more directions at that barrier.", "agreement": "r²SCAN, PBEsol, RPBE and optB86b-vdW put the migration barrier from 0.87 to 0.97 eV, a spread of 10% of r²SCAN's value."}, "rates": {"about": "Each is log₁₀ of a rate in s⁻¹, as ν exp(−E/kT) with that functional's energy. ν is 2.9 THz, the frequency in a sine-shaped well of the limiting hop's r²SCAN height, length and mass. That leaves out the entropy and the number of equivalent hops, which can add two or more decades, and an error of 0.1 eV is 0.75 decades at 400 °C.", "one pair's passages over the highest saddle": {"100 °C": {"r²SCAN": -0.6, "PBEsol": -0.3, "RPBE": 0.7, "optB86b-vdW": 0.4}, "400 °C": {"r²SCAN": 5.2, "PBEsol": 5.4, "RPBE": 6.0, "optB86b-vdW": 5.8}, "800 °C": {"r²SCAN": 7.9, "PBEsol": 8.0, "RPBE": 8.4, "optB86b-vdW": 8.3}}}, "the lowest form, in r²SCAN": {"form": "The guest is on a site of Al, 0.01 Å from its centre. Empty site: Al (5.0 Å from the guest).", "guest's nearest atoms' distances, Å": {"V": [2.71, 2.71, 2.72, 2.72, 2.72, 2.73], "Al": [2.82, 2.82, 2.85, 2.85, 2.86, 2.86]}, "guest's moment, μB": 2.88, "relaxation volume, Å³": -2.0, "atoms around the guest (x y z from it, Å)": "V 1.42 0.82 2.16; V 1.42 0.82 -2.16; V -0.01 -1.66 2.16; V -1.44 0.82 2.16; V -0.01 -1.66 -2.16; V -1.44 0.82 -2.16; Al 1.40 -2.45 0.00; Al -1.42 2.43 0.00; Al -1.42 -2.47 0.00; Al -2.85 0.00 0.00; Al 2.86 0.05 0.00; Al 1.47 2.45 0.00"}, "the highest saddle, in r²SCAN": {"on a hop in which": "the guest moves 3.03 Å", "guest's nearest atoms' distances, Å": {"Al": [2.43, 2.64], "V": [2.45, 2.45, 2.92, 2.93, 2.93, 2.94]}, "guest's moment, μB": 2.96, "relaxation volume, Å³": -0.7, "atoms around the guest (x y z from it, Å)": "Al 0.01 -2.43 0.00; V 0.01 1.10 -2.19; V 0.01 1.09 2.19; Al 0.00 2.64 0.00; V -1.41 -1.42 -2.14; V 1.42 -1.42 -2.13; V -1.41 -1.42 2.14; V 1.42 -1.42 2.14; C 0.00 -0.59 -3.29; C 0.00 -0.59 3.30"}, "path": {"about": "Energies here are r²SCAN's with the quicker settings, over form A, which is the lowest with the final ones. These hops can be repeated without end, and each round advances the guest by 2.5 Å along [1 -1 0] on average.", "forms": {"A": {"energy, eV": 0.0, "form": "The guest is on a site of Al, 0.01 Å from its centre. Empty site: Al (5.0 Å from the guest)."}, "B": {"energy, eV": 0.09, "form": "The guest is on a site of Al, 0.09 Å from its centre. Empty site: Al (3.0 Å from the guest)."}}, "hops": [{"from": "A", "to": "B", "in which": "an atom of Al moves 2.77 Å", "top, eV": 0.91}, {"from": "B", "to": "B", "in which": "the guest moves 3.03 Å", "top, eV": 0.99}, {"from": "B", "to": "B", "in which": "an atom of Al moves 2.55 Å", "top, eV": 0.46}, {"from": "B", "to": "A", "in which": "an atom of Al moves 2.77 Å", "top, eV": 0.91}]}, "run_times": ["r²SCAN relaxation of the perfect supercell, in our DFT code (128 atoms): 65 s on 16 vCPUs (AMD EPYC).", "r²SCAN single points at the full cutoff, on the fine mesh with a search for lower electronic states, and on the coarse mesh, in our DFT code, 2 runs (127 to 128 atoms): 593 to 933 s each on 32 vCPUs (AMD EPYC).", "single points in PBEsol, RPBE, optB86b-vdW, in our DFT code, 2 runs (127 to 128 atoms): 134 to 156 s each on 8 vCPUs (AMD EPYC).", "relaxations of a reference crystal or molecule in each functional, in our DFT code, 10 runs (1 to 8 atoms): 5 to 65 s each on 8 vCPUs (AMD EPYC, Intel Xeon).", "a search for forms and paths with the learned potential PET-OMat-S 1.0, which only proposes structures (127 atoms): 432 s on 8 vCPUs (AMD EPYC).", "a stretch of the search for the lowest path, which is many r²SCAN relaxations and elastic bands, in our DFT code (127 atoms): 271 s on one H100.", "r²SCAN single points at the full cutoff, on the fine mesh with a search for lower electronic states, and on the coarse mesh, in our DFT code, 5 runs (127 to 128 atoms): 32 to 38 s each on one H100.", "single points in PBEsol, RPBE, optB86b-vdW, in our DFT code, 2 runs (127 to 128 atoms): 27 to 86 s each on one H100.", "a search for single sites' forms with the learned potential PET-OMat-S 1.0, which only proposes structures, 2 runs (127 to 128 atoms): 73 to 288 s each on 4 vCPUs (AMD EPYC).", "r²SCAN relaxations of one site, in our DFT code, 2 runs (127 to 128 atoms): 174 to 417 s each on 8 vCPUs (AMD EPYC, Intel Xeon 6975P-C)."]}